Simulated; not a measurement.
{"formula": "LaYGa2", "space_group": "P4/mmm", "property": "electric field gradients and quadrupole couplings", "method": {"name": "r²SCAN", "program": "dft", "known_error": "In our tests on 74 crystals, 83 quadrupole couplings of various elements lay typically 10% from the measured ones, and within 25% four times in five, though small ones can be far off."}, "notes": ["The gradients are for atoms at rest. Vzz is the tensor's principal value of largest size. A coupling is the size of eQVzz/h, for the isotope's tabulated quadrupole moment Q (Stone, IAEA, INDC(NDS)-0833, 2021)."], "caution": "Some of these results are doubtful; see the notes after them.", "values": {"sites": {"La": {"Vzz_1e21_V_per_m2": -5.0, "asymmetry": 0.0, "isotope": "139La", "quadrupole_coupling_size_MHz": 24.9, "highest_NQR_line_MHz": 5.34}, "Y": {"Vzz_1e21_V_per_m2": 2.51, "asymmetry": 0.0}, "Ga": {"Vzz_1e21_V_per_m2": 0.06, "asymmetry": 0.0, "Vzz_axis": "along c (towards a neighbouring Ga)", "isotope": "69Ga", "quadrupole_coupling_size_MHz": 0.24, "highest_NQR_line_MHz": 0.12}}}, "structure": {"cell": {"a": 3.673, "c": 7.316}, "sites": [["La", "1a", 0, 0, 0], ["Y", "1b", 0, 0, 0.5], ["Ga", "2h", 0.5, 0.5, 0.2747]], "relaxed_in": "r²SCAN", "starting_structure": "a calculated one from the Alexandria database"}, "ground_state": {"method": "r²SCAN", "program": "dft", "energy_above_hull_meV_per_atom": 80, "magnetic_order": "none"}, "notes_on_the_results": {"notes": ["At Ga, a coarser mesh of k-points changes the gradient by 32%.", "By Löwdin's projections, Ga's p orbital along the axis of Vzz holds 0.73 electrons, and the two across it 0.75 each on average. These counts move charge from anions to cations, so they compare only between sites with like neighbours, and to about 0.03 electron. In our tests an imbalance of under 0.2 electron followed the gradient poorly.", "At La and Y, a coarser mesh of k-points may change the gradient by up to a quarter, or by 0.04 × 10²¹ V/m² where it is small.", "The remaining notes are on the crystal's structure and ground state.", "Another structure of this formula, one from OQMD in space group Amm2, lies 60 meV per atom below the crystal."]}, "run_times": {"this_property": ["r²SCAN single point with electric field gradients (4 atoms, 9,900 k-points): 17 s on 16 vCPUs (AMD EPYC).", "r²SCAN single point with electric field gradients (4 atoms, 3,872 k-points): 23 s on 4 vCPUs (AMD EPYC).", "r²SCAN single point (4 atoms, 2,028 k-points): 17 s on 4 vCPUs (AMD EPYC).", "Together these used 7.2 vCPU-minutes."]}}